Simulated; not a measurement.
{"material": "amorphous Be₀.₉Hf₀.₁O₁.₁ on GaN", "family": "amorphous insulators on GaN and silicon carbide", "design": {"channel": "GaN", "host": "Be", "guest": "Hf", "share": 0.1, "nitrogen": 0}, "what": "one cell of amorphous Be₀.₉Hf₀.₁O₁.₁", "formula": "Be60Hf7O74", "method": "Quenched from the melt with the learned potential PET-MAD, which also gave the vibrations, and relaxed with its cell in r²SCAN (our DFT code). The gap with vibrations is from one snapshot, so its difference from the gap at rest is noisy. A gap is at Γ. It passes over one filled level for every 20 anions, and up to as many empty ones that are spread over fewer than ten atoms. The optical permittivity is from r²SCAN in VASP.", "check_against_measurements": {"summary": "Barriers for holes were compared with 18 photoemission values from three groups, mostly of simple oxides on GaN. A change of insulator within one group's values was 0.63 eV off, against 1.03 eV for predicting no change, but among the metal oxides alone it was hardly better than predicting no change. Barriers for electrons failed the same check (1.6 eV off, no better than no change), and oxynitrides, the interface's own dipole and the other properties are unchecked.", "properties": {"barrier for holes": {"bar": "missed, with an error in a change of 0.63 eV, where 0.5 was allowed and predicting no change gives 1.03", "least_change_taken_as_resolved": "0.65 eV"}}, "failed": {"barrier for electrons": "an error in a change of 1.63 eV, against a bar of 0.50 and 1.60 for predicting no change"}}, "known_limit": "Against 12 measured cases on GaN and SiC, ten of this method's conduction edges were within about 0.8 eV, as often high as low. MgO's was about 3 eV too low, and that of an oxide of Al and Ti 1.5 eV too high. So a change in the barrier for electrons between insulators was no better than predicting none.", "caveats": ["By our own rule, a cell is partly crystallised if its cations' strongest Bragg peak is over half a perfect crystal's. Glassy ones have 0.15 to 0.4 of it, and some lie between.", "The hybrid's gaps of these glasses can miss those of real films by about 2 eV either way. Silica's is 9.9 eV against a measured 8.9 (Afanas'ev and Stesmans, 2000), and MgO's barriers on GaN are 2.3 eV for holes and 0.1 for electrons, against a measured 1.2 and 2.8 (Supardan and colleagues, 2019)."], "quench_ps": 14.4, "partly_crystallised": false, "density_g_cm3": 3.725, "optical_permittivity_zz": 2.926, "gap_ev": {"r2scan": 5.454, "hse06": 6.68, "dielectric_dependent_pbe0": 7.877, "dielectric_dependent_pbe0_with_vibrations": 7.582}, "cations": {"Be": {"anions_around": 3.533, "median_bond_angstrom": 1.604}, "Hf": {"anions_around": 6.286, "median_bond_angstrom": 2.09}}, "largest_force_left_ev_angstrom": 0.033, "structure_from_learned_potential": {"lattice_angstrom": [[10.976, 0.0, 0.0], [0.0, 10.976, 0.0], [0.0, 0.0, 10.976]], "sites_fractional": [["O", 0.4268, 0.5522, 0.2403], ["O", 0.4655, 0.3311, 0.857], ["Hf", 0.1681, 0.3268, 0.4311], ["Be", 0.9496, 0.7795, 0.0337], ["O", 0.3124, 0.1576, 0.7635], ["Be", 0.7081, 0.6836, 0.2878], ["O", 0.6367, 0.3345, 0.6947], ["O", 0.9468, 0.0885, 0.1215], ["O", 0.484, 0.9222, 0.655], ["O", 0.0476, 0.3178, 0.0941], ["Be", 0.9279, 0.4985, 0.4907], ["O", 0.3067, 0.7922, 0.6768], ["O", 0.8689, 0.3181, 0.6862], ["Be", 0.5159, 0.0181, 0.9036], ["Be", 0.8284, 0.3103, 0.5454], ["Be", 0.2832, 0.4438, 0.9736], ["Hf", 0.9561, 0.1826, 0.7849], ["O", 0.3664, 0.3617, 0.0731], ["Be", 0.3295, 0.1874, 0.6188], ["O", 0.638, 0.0951, 0.5799], ["Be", 0.0434, 0.7326, 0.4955], ["Be", 0.4903, 0.3361, 0.9972], ["O", 0.3146, 0.9789, 0.0973], ["Be", 0.6716, 0.4768, 0.4441], ["O", 0.5517, 0.1086, 0.786], ["Be", 0.5564, 0.8556, 0.2662], ["Be", 0.1285, 0.2228, 0.0268], ["O", 0.9972, 0.0182, 0.4599], ["Be", 0.8505, 0.7205, 0.8411], ["O", 0.3428, 0.7576, 0.02], ["O", 0.0699, 0.803, 0.3784], ["Be", 0.5375, 0.6518, 0.7069], ["O", 0.8547, 0.2491, 0.9346], ["O", 0.1855, 0.1686, 0.1394], ["Be", 0.8942, 0.5251, 0.8659], ["O", 0.7259, 0.0806, 0.0788], ["Be", 0.7993, 0.9012, 0.3874], ["O", 0.2409, 0.1799, 0.5087], ["O", 0.796, 0.6011, 0.1985], ["Be", 0.3036, 0.2566, 0.1765], ["O", 0.6245, 0.3093, 0.033], ["Be", 0.0698, 0.8652, 0.8412], ["Be", 0.7558, 0.377, 0.7509], ["O", 0.4613, 0.52, 0.7035], ["Be", 0.7453, 0.3682, 0.98], ["O", 0.4911, 0.1192, 0.0045], ["O", 0.048, 0.7187, 0.1284], ["O", 0.3874, 0.1541, 0.2259], ["O", 0.5271, 0.978, 0.2134], ["Be", 0.4119, 0.8475, 0.7603], ["Be", 0.3443, 0.8956, 0.999], ["O", 0.0389, 0.2275, 0.3339], ["Be", 0.0487, 0.1952, 0.195], ["Be", 0.4377, 0.6665, 0.9364], ["Be", 0.1088, 0.9425, 0.4021], ["O", 0.8042, 0.8871, 0.5273], ["Be", 0.8198, 0.0573, 0.1919], ["O", 0.8087, 0.8394, 0.0621], ["Be", 0.6007, 0.0067, 0.6855], ["Be", 0.6274, 0.8218, 0.8374], ["Be", 0.4351, 0.0515, 0.1249], ["O", 0.8351, 0.1976, 0.4663], ["Be", 0.8757, 0.4854, 0.1816], ["O", 0.9987, 0.4277, 0.8856], ["O", 0.7598, 0.4602, 0.8634], ["Hf", 0.0793, 0.4462, 0.7205], ["O", 0.423, 0.6443, 0.489], ["O", 0.8999, 0.0458, 0.6833], ["O", 0.543, 0.6086, 0.0211], ["O", 0.2356, 0.5579, 0.6774], ["Be", 0.5284, 0.1253, 0.4905], ["Be", 0.1989, 0.2466, 0.807], ["Be", 0.4457, 0.1931, 0.8329], ["Be", 0.107, 0.4312, 0.172], ["O", 0.3185, 0.4155, 0.509], ["O", 0.0462, 0.4245, 0.5295], ["Be", 0.4463, 0.3508, 0.5034], ["Be", 0.2535, 0.0545, 0.1986], ["O", 0.1516, 0.9554, 0.7631], ["Hf", 0.1827, 0.6791, 0.0061], ["O", 0.786, 0.0256, 0.3199], ["Hf", 0.7173, 0.6735, 0.0373], ["Be", 0.2081, 0.6956, 0.7047], ["Be", 0.7135, 0.8267, 0.6168], ["Be", 0.8997, 0.9889, 0.5559], ["O", 0.6026, 0.7361, 0.1924], ["O", 0.1982, 0.0155, 0.3189], ["O", 0.0948, 0.7572, 0.6208], ["O", 0.6257, 0.7116, 0.6103], ["Be", 0.7091, 0.9403, 0.0326], ["Be", 0.1836, 0.8814, 0.6422], ["Be", 0.2709, 0.0545, 0.4355], ["Be", 0.722, 0.1287, 0.4089], ["O", 0.9569, 0.6294, 0.463], ["O", 0.1306, 0.7158, 0.8328], ["O", 0.2003, 0.5129, 0.0857], ["Be", 0.2666, 0.0236, 0.807], ["Be", 0.9555, 0.1436, 0.4143], ["Hf", 0.9607, 0.6864, 0.2865], ["O", 0.101, 0.2643, 0.6992], ["Be", 0.944, 0.3557, 0.001], ["O", 0.8878, 0.0291, 0.9054], ["Be", 0.8456, 0.9498, 0.7773], ["O", 0.4948, 0.7397, 0.8144], ["O", 0.1122, 0.172, 0.9021], ["Be", 0.3283, 0.4631, 0.1836], ["Be", 0.0076, 0.7139, 0.7257], ["O", 0.4193, 0.0326, 0.4383], ["O", 0.9006, 0.6525, 0.9577], ["O", 0.0015, 0.5002, 0.2453], ["O", 0.8084, 0.7839, 0.3156], ["O", 0.0508, 0.879, 0.9818], ["Be", 0.3266, 0.5021, 0.7835], ["O", 0.6035, 0.9118, 0.9483], ["Be", 0.5284, 0.4009, 0.7529], ["O", 0.2262, 0.9339, 0.5177], ["O", 0.5409, 0.4248, 0.44], ["Be", 0.574, 0.6964, 0.4763], ["Be", 0.3566, 0.5412, 0.5739], ["O", 0.3321, 0.5681, 0.9092], ["O", 0.8006, 0.4374, 0.4853], ["O", 0.8377, 0.4153, 0.0754], ["Be", 0.6152, 0.1721, 0.0488], ["Be", 0.505, 0.6324, 0.1561], ["Hf", 0.4003, 0.8578, 0.5127], ["O", 0.715, 0.713, 0.8576], ["O", 0.234, 0.3744, 0.2604], ["O", 0.9441, 0.5872, 0.733], ["O", 0.6389, 0.6051, 0.386], ["O", 0.5919, 0.1642, 0.3695], ["O", 0.7025, 0.9082, 0.7372], ["O", 0.4589, 0.232, 0.5827], ["O", 0.3754, 0.9475, 0.8671], ["Be", 0.5896, 0.2018, 0.6647], ["O", 0.547, 0.8233, 0.4047], ["Be", 0.4877, 0.546, 0.3755], ["Be", 0.4906, 0.0855, 0.3066], ["Be", 0.9837, 0.9971, 0.0091], ["O", 0.9294, 0.8236, 0.7826], ["Be", 0.8422, 0.1273, 0.0028], ["O", 0.2341, 0.3875, 0.8392]]}, "structure_after_r2scan": {"lattice_angstrom": [[10.751, -0.159, 0.038], [-0.159, 11.022, 0.012], [0.038, 0.012, 11.189]], "sites_fractional": [["O", 0.4246, 0.5518, 0.2412], ["O", 0.467, 0.3274, 0.8594], ["Hf", 0.1626, 0.3208, 0.4259], ["Be", 0.9503, 0.7828, 0.0348], ["O", 0.3111, 0.1576, 0.7556], ["Be", 0.7093, 0.6858, 0.29], ["O", 0.6379, 0.3399, 0.6963], ["O", 0.9554, 0.0844, 0.1127], ["O", 0.4801, 0.9316, 0.6613], ["O", 0.0538, 0.3142, 0.0904], ["Be", 0.9267, 0.4935, 0.4877], ["O", 0.3049, 0.7932, 0.6762], ["O", 0.8744, 0.3197, 0.6904], ["Be", 0.5132, 0.0237, 0.9101], ["Be", 0.834, 0.3081, 0.5485], ["Be", 0.2847, 0.4429, 0.9714], ["Hf", 0.9573, 0.1781, 0.7846], ["O", 0.3661, 0.3591, 0.0709], ["Be", 0.3255, 0.1869, 0.6134], ["O", 0.6388, 0.1021, 0.5899], ["Be", 0.0449, 0.7275, 0.4926], ["Be", 0.4892, 0.3238, 0.9972], ["O", 0.3174, 0.9722, 0.1075], ["Be", 0.6699, 0.4766, 0.4437], ["O", 0.5526, 0.1127, 0.7935], ["Be", 0.5569, 0.8561, 0.2715], ["Be", 0.1358, 0.2195, 0.0247], ["O", 0.9966, 0.0093, 0.4599], ["Be", 0.845, 0.7218, 0.845], ["O", 0.3308, 0.7601, 0.0144], ["O", 0.0782, 0.7982, 0.378], ["Be", 0.5322, 0.6557, 0.713], ["O", 0.863, 0.2477, 0.9334], ["O", 0.1916, 0.1649, 0.1363], ["Be", 0.8955, 0.5272, 0.8681], ["O", 0.7312, 0.0813, 0.0802], ["Be", 0.8113, 0.9052, 0.3866], ["O", 0.238, 0.1781, 0.5038], ["O", 0.7946, 0.6015, 0.1977], ["Be", 0.3093, 0.2542, 0.1765], ["O", 0.6262, 0.3079, 0.0356], ["Be", 0.0691, 0.8594, 0.837], ["Be", 0.7597, 0.3793, 0.7528], ["O", 0.4657, 0.5221, 0.7157], ["Be", 0.7462, 0.37, 0.9818], ["O", 0.4941, 0.116, 0.0156], ["O", 0.0462, 0.7202, 0.1261], ["O", 0.3932, 0.1542, 0.2299], ["O", 0.5334, 0.9795, 0.2214], ["Be", 0.4063, 0.8532, 0.7635], ["Be", 0.3336, 0.8986, 0.0009], ["O", 0.0365, 0.2172, 0.3249], ["Be", 0.0528, 0.1903, 0.1888], ["Be", 0.4304, 0.673, 0.9369], ["Be", 0.112, 0.9382, 0.4047], ["O", 0.7938, 0.8937, 0.5241], ["Be", 0.8288, 0.0553, 0.1855], ["O", 0.8091, 0.8431, 0.0627], ["Be", 0.5999, 0.0139, 0.6933], ["Be", 0.6232, 0.8251, 0.841], ["Be", 0.4406, 0.0472, 0.1326], ["O", 0.8438, 0.1947, 0.472], ["Be", 0.8755, 0.4869, 0.1788], ["O", 0.0062, 0.4381, 0.8898], ["O", 0.7605, 0.4575, 0.8663], ["Hf", 0.074, 0.4426, 0.7187], ["O", 0.4163, 0.6376, 0.4858], ["O", 0.9007, 0.0431, 0.6835], ["O", 0.534, 0.6191, 0.0251], ["O", 0.2333, 0.5578, 0.674], ["Be", 0.5364, 0.1281, 0.4944], ["Be", 0.2021, 0.2484, 0.8041], ["Be", 0.443, 0.1966, 0.8176], ["Be", 0.1085, 0.4278, 0.1713], ["O", 0.3116, 0.4119, 0.5104], ["O", 0.0422, 0.4168, 0.5263], ["Be", 0.4429, 0.3523, 0.505], ["Be", 0.2555, 0.0526, 0.2016], ["O", 0.1477, 0.9535, 0.7578], ["Hf", 0.1731, 0.6709, 0.9988], ["O", 0.8056, 0.0347, 0.3169], ["Hf", 0.714, 0.6776, 0.0422], ["Be", 0.2045, 0.6946, 0.7029], ["Be", 0.7036, 0.834, 0.6164], ["Be", 0.8971, 0.9898, 0.5576], ["O", 0.6024, 0.7386, 0.1978], ["O", 0.2, 0.0152, 0.3212], ["O", 0.0897, 0.7548, 0.6176], ["O", 0.6129, 0.7186, 0.6109], ["Be", 0.7099, 0.9431, 0.0312], ["Be", 0.1803, 0.88, 0.6401], ["Be", 0.2735, 0.0544, 0.4353], ["Be", 0.7351, 0.1351, 0.3992], ["O", 0.9572, 0.6236, 0.4584], ["O", 0.1273, 0.7144, 0.827], ["O", 0.2038, 0.5114, 0.0871], ["Be", 0.2606, 0.0263, 0.806], ["Be", 0.9515, 0.1294, 0.4037], ["Hf", 0.9653, 0.6846, 0.2854], ["O", 0.1029, 0.2624, 0.7], ["Be", 0.9505, 0.3568, 0.9997], ["O", 0.8873, 0.0266, 0.9032], ["Be", 0.8445, 0.9466, 0.7759], ["O", 0.4881, 0.7461, 0.8167], ["O", 0.1191, 0.1684, 0.9011], ["Be", 0.3268, 0.4625, 0.1801], ["Be", 0.0005, 0.7102, 0.7212], ["O", 0.4242, 0.0355, 0.4422], ["O", 0.9, 0.6557, 0.9569], ["O", 0.0029, 0.4982, 0.243], ["O", 0.8155, 0.7879, 0.3149], ["O", 0.0527, 0.8775, 0.9753], ["Be", 0.3276, 0.5049, 0.7821], ["O", 0.6019, 0.916, 0.949], ["Be", 0.5327, 0.4059, 0.7611], ["O", 0.2266, 0.9331, 0.518], ["O", 0.5365, 0.4233, 0.4338], ["Be", 0.5677, 0.6951, 0.4776], ["Be", 0.3395, 0.5418, 0.564], ["O", 0.3268, 0.5698, 0.9065], ["O", 0.7965, 0.4313, 0.488], ["O", 0.8432, 0.4151, 0.0737], ["Be", 0.6195, 0.1717, 0.0549], ["Be", 0.4997, 0.6375, 0.1593], ["Hf", 0.4033, 0.8626, 0.5189], ["O", 0.7077, 0.7151, 0.8647], ["O", 0.2348, 0.3707, 0.2598], ["O", 0.9389, 0.5818, 0.7318], ["O", 0.6405, 0.6078, 0.3906], ["O", 0.6021, 0.1645, 0.3738], ["O", 0.6995, 0.9095, 0.7389], ["O", 0.4588, 0.2351, 0.5825], ["O", 0.367, 0.953, 0.8713], ["Be", 0.5908, 0.2093, 0.6645], ["O", 0.5434, 0.8223, 0.4063], ["Be", 0.4832, 0.5443, 0.3744], ["Be", 0.4962, 0.0877, 0.311], ["Be", 0.9891, 0.996, 0.0007], ["O", 0.9252, 0.8204, 0.78], ["Be", 0.8481, 0.1264, 0.0], ["O", 0.2367, 0.3871, 0.8355]]}, "run_times": ["r²SCAN and HSE06 on the channel's crystal in our DFT code (4 atoms): 11 s on 16 vCPUs (Intel Xeon).", "melt, quench and vibrations of the glass with PET-MAD, 6 runs (141 atoms): 4,063 to 6,472 s each on 4 vCPUs (AMD EPYC).", "r²SCAN relaxation of the glass in our DFT code, 6 runs (141 atoms): 141 to 442 s each on 16 vCPUs (AMD EPYC, Intel Xeon).", "levels of the glass in our DFT code, once with HSE06 and twice with dielectric-dependent PBE0, 6 runs (141 atoms): 190 to 374 s each on 16 vCPUs (AMD EPYC).", "melt and quench of the insulator on the channel with PET-MAD, 10 runs (324 atoms): 1,219 to 5,759 s each on 16 vCPUs (AMD EPYC, Intel Xeon).", "r²SCAN relaxation of the stack in our DFT code, 10 runs (414 atoms): 370 to 693 s each on 16 vCPUs (AMD EPYC, Intel Xeon)."]}